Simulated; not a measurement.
{"formula": "Ca2MgAsP", "space_group": "Cmc2_1", "property": "band gap under pressure", "method": {"name": "r²SCAN, from cells of slightly less and more volume with the shape and atoms relaxed, at 0 K", "program": "dft", "known_error": "In our tests of r²SCAN on nine mostly stiff crystals without moments, the gap's dE/d ln V was on average 1.0 eV from the measured one and its dE/dP 7 meV per GPa, though a soft crystal's error per GPa can be many times that."}, "notes": ["The remaining notes are on the crystal's structure and ground state.", "The gap in r²SCAN is typically 20 to 30% too narrow, by our tests."], "values": {"gap_slope_with_pressure_meV_per_GPa": -84.5, "gap_slope_with_log_volume_eV": 3.94, "least_direct_gap_slope_with_log_volume_eV": 3.26, "hydrostatic_bulk_modulus_GPa": 46.6}, "structure": {"cell": {"a": 4.247, "b": 16.158, "c": 7.083}, "sites": [["Ca", "4a", 0, 0.033, 0], ["Ca", "4a", 0, 0.1985, 0.3265], ["Mg", "4a", 0, 0.4036, 0.1537], ["As", "4a", 0, 0.1766, 0.7508], ["P", "4a", 0, 0.4411, 0.7929]], "relaxed_in": "r²SCAN", "starting_structure": "a calculated one from the Open Quantum Materials Database"}, "ground_state": {"method": "r²SCAN", "program": "dft", "energy_above_hull_meV_per_atom": 11, "band_gap_eV": 1.63, "magnetic_order": "none"}, "notes_on_the_results": {"notes": ["With 2% less and more volume (steps of 0.02 in ln V), and the shape and atoms relaxed, the pressure changes by +0.96 and −0.91 GPa, which is a bulk modulus of 46.6 GPa. Each 1% of volume changes a by 0.19%, b by 0.22% and c by 0.59%.", "The r²SCAN gap changes by −81 meV when squeezed and by +76 meV when stretched, so dE/d ln V is 3.94 eV and dE/dP is −84.5 meV per GPa.", "The least direct gap changes by −66 meV when squeezed and by +64 meV when stretched, so its dE/d ln V is 3.26 eV and its dE/dP is −70.0 meV per GPa.", "The remaining notes are on the crystal's structure and ground state.", "The crystal lies 11 meV per atom above another structure of this formula, one from OQMD in space group Cmc2_1 too but with its atoms arranged differently."]}, "run_times": {"this_property": ["r²SCAN relaxation in a fixed cell, 8 runs (10 atoms, 162 k-points): from 8 s (1 step) to 25 s (5 steps) on 16 vCPUs (AMD EPYC), summing to 2.2 min.", "r²SCAN single point with band energies, 3 runs (10 atoms, 48 k-points): from 14 s (bands at 28 k-points) to 22 s (bands at 51 k-points) on 4 vCPUs (AMD EPYC), summing to 53 s.", "Together these used 38 vCPU-minutes."]}}